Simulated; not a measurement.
{"formula": "Ni4Ga3Ge", "space_group": "R3", "property": "relaxed structure and formation energy", "method": {"name": "r²SCAN", "program": "dft", "known_error": "On alloys and other crystals with few anions or none in our tests, it missed measured formation enthalpies by 0.05 eV per atom and volumes by 1.5% on average. Its competing phases and elements may have used any of our builds. Put on one zero, their energies agreed within 0.13 meV per atom in nine of ten, but about one magnetic run in fifty ended in another state."}, "notes": ["A learned potential took the relaxation's first steps, and DFT finished it. No distortion of lower symmetry was looked for, except any that an order of spins or orbitals brings, so the crystal may be unstable against one.", "The hull is built from a list of measured and predicted phases of these elements, in the same method. Most of those were relaxed by a learned potential and then loosely by DFT, which in a few left the potential's cell as it was.", "In our tests the cohesive energies of 22 transition metals missed by 0.4 eV per atom on average, and a compound carries its elements' errors in proportion.", "The states at the Fermi level are averaged over about 0.1 eV.", "A label such as Ni1 counts that element's sites, in the structure's order.", "The formation energy is relative to ferromagnetic fcc Ni, α-Ga and diamond Ge.", "Our list of phases has no other structure of this formula, so none was compared."], "structure": {"cell": {"a": 6.558, "c": 7.91}, "sites": [["Ni", "3a", 0, 0, 0], ["Ni", "9b", 0.0258, 0.2621, 0.4843], ["Ga", "9b", 0.1096, 0.7094, 0.9143], ["Ge", "3a", 0, 0, 0.7045]], "relaxed_in": "r²SCAN", "before_relaxation": {"source": "a calculated one, made by putting other elements into a structure from the Materials Project or the Crystallography Open Database and relaxing it with the learned potential PET-OMat", "space_group": "R3", "cell": {"a": 6.648, "c": 7.964}, "sites": [["Ni", "3a", 0, 0, 0], ["Ni", "9b", 0.0245, 0.2629, 0.4846], ["Ga", "9b", 0.1084, 0.7086, 0.9144], ["Ge", "3a", 0, 0, 0.7043]]}}, "values": {"formation_energy_eV_per_atom": -0.356, "energy_above_hull_meV_per_atom": 12, "cohesive_energy_eV_per_atom": 4.23, "band_gap_eV": 0.0, "states_at_fermi_level_per_eV_per_atom": 0.24, "unenhanced_sommerfeld_coefficient_mJ_per_K2_per_mol_of_atoms": 0.57, "density_g_per_cm3": 8.73, "volume_Å3_per_atom": 12.28, "magnetic_order": "none", "dimensions_of_bonding": 3, "is_polar": true, "nearest_neighbours_Å": {"Ni–Ge": 2.34, "Ni–Ga": 2.41}, "neighbours": {"Ni1": "1 Ge at 2.34 Å, 6 Ga (3 at 2.44 and 3 at 2.55 Å) and 6 Ni (3 at 2.80 and 3 at 2.88 Å)", "Ni2": "2 Ge at 2.39 and 2.56 Å, 5 Ga at 2.41 to 2.57 Å and 6 Ni at 2.80 to 2.88 Å", "Ga": "7 Ni at 2.41 to 2.57 Å, 4 Ga (2 at 2.82 and 2 at 2.85 Å) and 2 Ge at 2.88 Å", "Ge": "7 Ni (1 at 2.34, 3 at 2.39 and 3 at 2.56 Å) and 6 Ga at 2.88 Å"}, "lowest_mixture_of_other_formulas": [{"formula": "NiGa", "space_group": "P6/mmm", "share_of_atoms": 0.375, "formation_energy_eV_per_atom": -0.402, "structure_is_by_analogy": true}, {"formula": "Ni2Ga3", "space_group": "P-3m1", "share_of_atoms": 0.312, "formation_energy_eV_per_atom": -0.426, "structure_is_from": "the Materials Project"}, {"formula": "Ni3Ge2", "space_group": "Pnma", "share_of_atoms": 0.312, "formation_energy_eV_per_atom": -0.271, "structure_is_by_analogy": true}], "energy_above_that_mixture_meV_per_atom": 12}, "notes_on_the_results": {"notes": ["The NiGa in the mixture lies 41 meV per atom below a measured form, which is in space group Pm-3m (COD 1523760).", "No lower state came from starting with parallel spins."]}, "run_times": {"relaxation_and_ground_state": ["The learned potential PET-OMat, first guess at the structure, which DFT may not use (8 atoms): 13 s on 4 vCPUs (AMD EPYC).", "r²SCAN single point, 5 runs (8 atoms): from 12 s to 53 s (both of those: 324 k-points, spin-polarised, light settings) on 4 vCPUs, summing to 2.1 min.", "r²SCAN relaxation (8 atoms, 432 k-points, 5 steps): 35 s on 4 vCPUs (AMD EPYC 7R13).", "r²SCAN single point with band energies (8 atoms, 432 k-points, bands at 342 k-points): 51 s on 4 vCPUs (Intel Xeon Platinum 8488C).", "Together these used 15 vCPU-minutes."]}}